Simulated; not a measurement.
{"formula": "Ca2Cu2As3", "space_group": "Cmcm", "property": "plasma frequency and Fermi velocity", "method": {"name": "r²SCAN", "program": "The DFT code and BoltzTraP2 26.3.1", "known_error": "In our tests on 28 metals, its plasma frequencies missed the measured ones by 13% in the median and were mostly too high, most of all in the magnets Fe and FeSn, at 1.7 and 2.6 times the measured."}, "notes": ["BoltzTraP2 interpolated the bands from 375 irreducible k-points. The sums over the Fermi surface are at 300 K, without spin–orbit coupling. The plasma frequency is Drude's, unscreened. All electrons are taken to have one mean free path λ, which isn't calculated. Correlations that make electrons heavier are left out."], "values": {"plasma_frequency_eV": 2.67, "rms_fermi_velocity_1e5_m_per_s": 4.08, "resistivity_times_mean_free_path_1e-16_ohm_m2": 30.0, "lowest_plasma_frequency_eV": 1.57, "highest_plasma_frequency_eV": 3.83, "resistivity_times_mean_free_path_along_best_axis_1e-16_ohm_m2": 15.7, "resistivity_times_mean_free_path_along_worst_axis_1e-16_ohm_m2": 72.2}, "structure": {"cell": {"a": 4.17, "b": 20.712, "c": 6.436}, "sites": [["Ca", "4c", 0, 0.0297, 0.25], ["Ca", "4c", 0, 0.8358, 0.25], ["Cu", "8f", 0, 0.3037, 0.558], ["As", "4c", 0, 0.2266, 0.25], ["As", "8f", 0, 0.4173, 0.056]], "relaxed_in": "r²SCAN", "starting_structure": "a calculated one from the Alexandria database"}, "ground_state": {"method": "r²SCAN", "program": "dft", "energy_above_hull_meV_per_atom": 105, "magnetic_order": "none"}, "notes_on_the_results": {"notes": ["The plasma frequency is 3.83 eV along a, 2.08 along b and 1.57 along c, with a root mean square of 2.67. On their own k-mesh, these sums have 0.33 states per eV and atom at the Fermi level.", "The resistivity times λ is 15.7 × 10⁻¹⁶ Ω m² along a, 44.7 along b and 72.2 along c, with a harmonic mean of 30.0."]}, "run_times": {"this_property": ["r²SCAN single point with band energies, 5 runs (14 atoms, 200 k-points): from 24 s (bands at 62 k-points) to 40 s (bands at 375 k-points) on 16 vCPUs (Intel Xeon), summing to 2.9 min.", "BoltzTraP2, band interpolation and Boltzmann transport, 3 runs (14 atoms, 6 bands): from 2 s (62 irreducible k-points) to 3 s (375 irreducible k-points) on 4 vCPUs (AMD EPYC), summing to 8 s.", "Together these used 47 vCPU-minutes."]}}